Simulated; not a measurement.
{"formula": "La3Y2", "space_group": "R-3m", "property": "plasma frequency and Fermi velocity", "method": {"name": "r²SCAN", "program": "The DFT code and BoltzTraP2 26.3.1", "known_error": "In our tests on 28 metals, its plasma frequencies missed the measured ones by 13% in the median and were mostly too high, most of all in the magnets Fe and FeSn, at 1.7 and 2.6 times the measured."}, "notes": ["BoltzTraP2 interpolated the bands from 786 irreducible k-points. The sums over the Fermi surface are at 300 K, without spin–orbit coupling. The plasma frequency is Drude's, unscreened. All electrons are taken to have one mean free path λ, which isn't calculated. Correlations that make electrons heavier are left out.", "These are the figures of the magnetic order that is given, and can change much with that order.", "The remaining notes are on the crystal's structure and ground state.", "r²SCAN can give a metal moments that are too large, or that the real one lacks, and can choose the wrong order."], "caution": "The crystal's structure or ground state is in some doubt; see the notes after the results.", "structure": {"cell": {"a": 3.735, "c": 45.076}, "sites": [["La", "3a", 0, 0, 0], ["La", "6c", 0, 0, 0.2008], ["Y", "6c", 0, 0, 0.3995]], "relaxed_in": "r²SCAN", "starting_structure": "a calculated one from the Alexandria database"}, "values": {"plasma_frequency_eV": 3.03, "rms_fermi_velocity_1e5_m_per_s": 3.47, "resistivity_times_mean_free_path_1e-16_ohm_m2": 20.0, "lowest_plasma_frequency_eV": 2.82, "highest_plasma_frequency_eV": 3.14, "resistivity_times_mean_free_path_along_best_axis_1e-16_ohm_m2": 18.3, "resistivity_times_mean_free_path_along_worst_axis_1e-16_ohm_m2": 24.3, "spin_polarisation_of_current_percent": -6}, "ground_state": {"method": "r²SCAN", "program": "dft", "energy_above_hull_meV_per_atom": 13, "magnetic_order": "ferromagnetic", "kind_of_order_is_decided_in_this_method": false}, "notes_on_the_results": {"notes": ["The plasma frequency is 3.14 eV in the ab plane and 2.82 along c, with a root mean square of 3.03.", "The resistivity times λ is 18.3 × 10⁻¹⁶ Ω m² in the ab plane and 24.3 along c, with a harmonic mean of 20.0.", "The mean plasma frequency is 2.08 eV for the majority spin and 2.21 eV for the minority spin, which add in squares. In these sums the two spins have 0.56 and 0.50 states per eV and atom, with root-mean-square velocities of 3.27 and 3.69 × 10⁵ m/s. With one relaxation time, the current's spin polarisation is 6%, in favour of the minority spin.", "The remaining notes are on the crystal's structure and ground state.", "In its magnetic order, a distortion shifts atoms by up to 0.02 Å, which is averaged out in the structure that is given."]}, "run_times": {"this_property": ["r²SCAN single point with band energies, 5 runs (5 atoms, 675 k-points, spin-polarised): from 29 s (bands at 44 k-points) to 61 s (bands at 786 k-points) on 16 vCPUs (AMD EPYC), summing to 3.6 min.", "BoltzTraP2, band interpolation and Boltzmann transport, 3 runs (5 atoms, 11 bands): from 3 s (44 irreducible k-points) to 6 s (786 irreducible k-points) on 4 vCPUs (AMD EPYC), summing to 13 s.", "Together these used 59 vCPU-minutes."]}}